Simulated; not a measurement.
{"material": "amorphous Hf₅₀Ta₅₀ oxide", "family": "amorphous high-κ oxides", "design": {"base": "Hf", "second": "Ta", "second_percent": 50, "third": null, "third_percent": 0, "fourth": null, "fourth_percent": 0, "nitrogen": 0}, "nominal_atomic_percent": {"Hf": 15.38, "O": 69.23, "Ta": 15.38}, "method": "One cell of this glass, which learned potentials quenched from the melt and DFT then relaxed. One cell's values scatter about the glass's. Springs kept the hot anions from pairing. So fast a quench leaves more disorder than a real glass has, and the composition may really crystallise or unmix. VASP then calculated the cells in r²SCAN+rVV10 at one k-point, without spin. A cell counts as relaxed if no force is over 0.15 eV/Å. A learned potential proposes how the ions follow a strain or a field, and directions in which it slides are pinned. That can leave one cell's modulus a fifth too high. The moduli are Voigt's averages, an upper bound. Neighbours are counted within 1.32 times the cation's usual distance to its three nearest anions, and their means are over the cations. The mean bond length averages each kind of bond's median. The formation energy is from the elements' crystals and molecules, whose runs had their own cutoff and k-meshes, with no correction. The electrons' responses are plain r²SCAN's. The spectrum is of independent electrons on a finer mesh, with the empty bands raised by HSE06's shift. Tauc's line is fitted where α is 30,000 to 200,000 per cm, and no gap is given where it ends well below the cells' lowest transitions. The index is at 633 nm, from ε∞ in a finite field, with that spectrum's dispersion.", "check_against_measurements": {"summary": "Against measurements on dense films and bulk glasses of oxides and oxynitrides, this method's mean error, and its root-mean-square error in a change, were: density 1% low and 5% (45 cases); Young's modulus 18% low and 21% (29 cases); index 1% high and 3% (34 cases); dielectric constant κ 3% low and 37% (76 cases); Tauc gap 13% low and 23% (31 cases, and 1 with no value). Over amorphous materials of all sorts, they were 1% high and 2% for 50 bond lengths, and 1% high and 13% for 53 coordination numbers. No formation energy or thermal conductivity was compared.", "properties": {"density": {"bar": "met", "least_change_taken_as_resolved": "12%"}, "Young's modulus": {"bar": "missed, with an error in a change of 21% (23% among films), against a bar of 11% and 64% for predicting no change", "least_change_taken_as_resolved": "26%"}, "refractive index": {"bar": "missed, with an error in a change of 4.1% among films, against a bar of 3.5% and 19% for predicting no change", "least_change_taken_as_resolved": "7%"}, "dielectric constant κ": {"bar": "missed, with an error in a change of 37% (45% among films), against a bar of 15% and 90% for predicting no change", "least_change_taken_as_resolved": "57%"}, "Tauc gap": {"bar": "missed, with an error in a change of 23%, against a bar of 9% and 39% for predicting no change", "least_change_taken_as_resolved": "26%"}, "mean bond length": {"bar": "missed, with an error in a change of 2.7% among films, against a bar of 2% and 22% for predicting no change", "least_change_taken_as_resolved": "4%"}, "mean coordination number": {"bar": "missed, with an error in a change of 13% (15% among films), against a bar of 10% and 69% for predicting no change", "least_change_taken_as_resolved": "17%"}}}, "atoms_in_the_cell": {"Hf": 16, "O": 72, "Ta": 16}, "density_g_per_cm3": 9.029, "youngs_modulus_gpa": 153.758, "mean_coordination": 6.406, "mean_bond_length_angstrom": 2.061, "formation_energy_ev_per_atom": -3.362, "static_dielectric_constant": 22.78, "refractive_index": 2.173, "tauc_gap_ev": 4.585, "bulk_modulus_gpa": 139.59, "shear_modulus_gpa": 58.4, "electronic_dielectric_constant": 4.548, "hse06_gap_between_levels_at_gamma_ev": 4.599, "failures": [], "structure_from_the_learned_potential": {"cubic_cell_side_angstrom": 10.945, "positions_angstrom": {"Hf": [[8.689, 3.386, 5.854], [6.223, 9.163, 9.046], [6.111, 2.914, 3.622], [10.579, 8.815, 3.555], [10.384, 0.403, 5.969], [6.342, 5.607, 10.519], [7.895, 1.001, 8.085], [9.356, 3.631, 1.246], [9.745, 9.551, 9.204], [2.707, 10.016, 5.576], [2.268, 10.157, 9.058], [8.705, 0.751, 3.076], [3.647, 4.708, 4.397], [7.097, 6.207, 7.556], [7.017, 6.382, 3.577], [10.044, 5.426, 8.917]], "O": [[3.258, 10.855, 7.322], [2.798, 4.499, 6.329], [4.564, 0.155, 5.137], [7.474, 8.273, 7.499], [10.347, 8.057, 5.721], [1.504, 0.961, 2.724], [0.462, 3.571, 8.216], [7.736, 3.997, 4.165], [2.049, 6.834, 1.151], [6.816, 2.138, 6.542], [0.603, 9.783, 7.799], [5.948, 8.083, 3.451], [6.755, 1.006, 3.811], [0.357, 9.918, 10.496], [5.967, 0.054, 7.73], [0.604, 5.905, 7.419], [8.595, 7.932, 3.609], [2.568, 2.423, 1.034], [4.694, 2.869, 4.984], [7.814, 10.345, 9.326], [1.961, 7.916, 9.117], [9.298, 1.632, 4.79], [5.257, 2.864, 1.829], [1.664, 1.176, 9.158], [9.423, 1.998, 7.169], [8.719, 8.582, 10.672], [7.408, 4.178, 0.591], [7.398, 2.242, 9.528], [9.276, 10.13, 4.568], [5.133, 3.576, 10.447], [9.043, 10.224, 7.071], [6.82, 9.682, 5.311], [7.082, 6.781, 1.403], [9.983, 7.946, 1.654], [0.767, 7.014, 3.276], [10.13, 10.478, 2.158], [3.973, 8.423, 1.444], [6.064, 4.727, 8.591], [1.812, 3.438, 4.296], [3.468, 5.836, 8.587], [10.086, 7.658, 8.474], [1.398, 9.274, 2.403], [5.494, 0.761, 10.878], [9.955, 3.721, 10.243], [0.211, 1.623, 0.478], [8.178, 5.943, 9.486], [0.298, 6.19, 10.5], [10.275, 2.488, 2.701], [2.282, 4.453, 10.405], [4.261, 5.887, 0.17], [7.432, 10.035, 2.417], [1.044, 1.728, 6.244], [5.306, 5.493, 6.326], [6.249, 9.103, 0.213], [2.291, 8.222, 6.29], [9.328, 5.46, 2.059], [9.829, 0.774, 9.21], [10.503, 4.131, 5.473], [5.976, 7.179, 9.157], [4.27, 9.599, 9.531], [3.272, 6.601, 4.013], [8.655, 4.887, 7.259], [5.499, 5.049, 3.53], [4.21, 2.61, 7.687], [4.813, 10.838, 2.277], [3.06, 4.41, 2.465], [0.512, 4.361, 1.566], [7.557, 6.797, 5.536], [7.989, 1.942, 1.509], [2.662, 10.575, 0.27], [0.85, 10.237, 4.895], [3.666, 9.198, 3.965]], "Ta": [[7.97, 8.463, 1.385], [1.289, 2.842, 2.556], [0.9, 10.829, 1.211], [0.121, 2.095, 9.549], [0.059, 6.308, 1.57], [2.474, 6.346, 10.206], [5.684, 9.975, 3.74], [4.563, 10.071, 0.569], [5.057, 1.299, 6.619], [2.756, 7.871, 2.758], [8.315, 8.678, 5.74], [1.064, 3.572, 6.351], [0.678, 7.763, 7.209], [6.487, 2.324, 0.207], [4.396, 4.564, 7.645], [3.665, 3.874, 0.745]]}}, "structure_relaxed_by_dft": {"cubic_cell_side_angstrom": 10.828, "positions_angstrom": {"Hf": [[8.603, 3.266, 5.901], [6.074, 9.012, 8.917], [6.066, 2.869, 3.555], [10.477, 8.756, 3.51], [10.4, 0.282, 6.057], [6.324, 5.548, 10.427], [7.8, 0.897, 8.05], [9.273, 3.535, 1.269], [9.532, 9.335, 9.187], [2.746, 9.977, 5.438], [2.183, 10.114, 8.93], [8.72, 0.801, 3.16], [3.726, 4.729, 4.399], [7.011, 6.1, 7.425], [7.376, 5.957, 3.438], [9.946, 5.381, 8.787]], "O": [[3.238, 0.012, 7.203], [2.821, 4.505, 6.275], [4.515, 0.24, 5.018], [7.384, 8.131, 7.414], [10.254, 8.002, 5.639], [1.539, 0.968, 2.688], [0.444, 3.645, 8.133], [7.747, 3.92, 4.142], [1.982, 6.713, 1.189], [6.808, 2.119, 6.557], [0.549, 9.763, 7.624], [6.041, 8.188, 2.975], [6.756, 1.013, 3.888], [0.344, 9.727, 10.378], [5.902, 10.809, 7.609], [0.653, 5.817, 7.171], [8.483, 7.857, 3.562], [2.454, 2.451, 0.967], [4.719, 2.857, 4.982], [7.619, 10.164, 9.302], [1.879, 7.86, 8.934], [9.261, 1.577, 4.963], [5.148, 2.776, 1.803], [1.483, 1.21, 9.011], [9.475, 2.02, 7.391], [8.513, 8.372, 10.599], [7.361, 4.109, 0.659], [7.402, 2.231, 9.465], [9.174, 10.03, 4.559], [5.124, 3.575, 10.341], [8.864, 10.091, 7.021], [6.654, 9.447, 5.23], [7.014, 6.578, 1.359], [9.82, 7.849, 1.641], [0.761, 6.958, 3.288], [10.036, 10.395, 2.167], [3.815, 8.367, 1.301], [6.054, 4.608, 8.465], [1.869, 3.445, 4.303], [3.452, 5.819, 8.519], [9.997, 7.52, 8.332], [1.377, 9.196, 2.332], [5.405, 0.766, 10.639], [9.791, 3.707, 10.128], [0.02, 1.61, 0.415], [8.095, 5.867, 9.402], [0.281, 6.16, 10.406], [10.175, 2.411, 2.763], [2.227, 4.428, 10.265], [4.182, 5.827, 0.223], [7.418, 10.101, 2.346], [1.045, 1.754, 6.215], [5.264, 5.431, 6.231], [6.103, 8.989, 0.225], [2.341, 8.197, 6.196], [9.15, 5.358, 2.271], [9.594, 0.588, 9.228], [10.362, 4.08, 5.354], [5.861, 7.037, 9.037], [4.139, 9.487, 9.376], [3.271, 6.561, 3.991], [8.616, 4.833, 7.196], [5.585, 4.982, 3.454], [4.136, 2.572, 7.67], [4.716, 0.002, 2.201], [3.062, 4.345, 2.475], [0.438, 4.32, 1.59], [7.544, 6.623, 5.416], [7.882, 1.918, 1.58], [2.584, 10.604, 0.189], [0.87, 10.149, 4.79], [3.712, 9.109, 3.875]], "Ta": [[7.693, 8.377, 1.455], [1.331, 2.839, 2.566], [0.819, 10.803, 1.128], [10.716, 2.098, 9.27], [0.036, 6.273, 1.592], [2.415, 6.297, 10.105], [5.721, 9.941, 3.589], [4.441, 10.028, 0.524], [4.973, 1.276, 6.564], [2.726, 7.827, 2.721], [8.212, 8.541, 5.652], [1.06, 3.621, 6.253], [0.745, 7.673, 7.102], [6.438, 2.277, 0.217], [4.357, 4.504, 7.6], [3.64, 3.87, 0.734]]}}, "run_times": ["melt and quench on the learned potential PET-MAD-S 1.6, 6 runs (104 atoms): 3,476 to 8,407 s each on 4 vCPUs (AMD EPYC, Intel Xeon).", "r²SCAN+rVV10 relaxation in VASP, 6 runs (104 atoms): 441 to 1,203 s each on 16 vCPUs (AMD EPYC, Intel Xeon).", "r²SCAN response to a field in VASP, 4 runs (104 atoms): 1,028 to 2,195 s each on 16 vCPUs (AMD EPYC, Intel Xeon).", "r²SCAN+rVV10 force constants in VASP, 4 runs (104 atoms): 610 to 829 s each on 16 vCPUs (AMD EPYC, Intel Xeon).", "r²SCAN+rVV10 elastic constants in VASP, 6 runs (104 atoms): 744 to 1,402 s each on 16 vCPUs (AMD EPYC, Intel Xeon).", "HSE06 levels in VASP, 4 runs (104 atoms): 183 to 385 s each on 16 vCPUs (AMD EPYC, Intel Xeon).", "r²SCAN optical spectrum in VASP, 4 runs (104 atoms): 587 to 793 s each on 16 vCPUs (AMD EPYC, Intel Xeon)."]}